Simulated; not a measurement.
{"formula": "CoNb2O6", "space_group": "Pbcn", "property": "relaxed structure and ground state", "method": {"name": "BLYP", "program": "dft", "in_general": "The crystal is relaxed with density functional theory in a plane-wave PAW code, using BLYP, a GGA functional, with spin. DFT starts from a learned potential's guess (PET-MAD or PET-OMat) where that lies near the starting structure, and from the starting structure too where the guess goes far. A few collinear magnetic orders are tried wherever a moment survives, and the relaxation keeps the starting symmetry unless such an order lowers it. All this is at 0 K, for perfectly ordered crystals, without zero-point energy, spin–orbit coupling, a Hubbard U or long-range dispersion forces."}, "caution": "Some of these results are doubtful; see the notes after them.", "values": {"volume_Å3_per_atom": 11.95, "density_g_per_cm3": 5.26, "formation_energy_eV_per_atom": -2.383, "band_gap_eV": 0.45, "least_direct_gap_eV": 0.45, "magnetic_order": "ferromagnetic", "net_spin_moment_μB_per_formula_unit": 3.0, "largest_atomic_spin_moment_μB": 2.47}, "structure": {"cell": {"a": 14.337, "b": 5.858, "c": 5.122}, "sites": [["Co", "4c", 0, 0.1514, 0.25], ["Nb", "8d", 0.1599, 0.3211, 0.7502], ["O", "8d", 0.0783, 0.1223, 0.9093], ["O", "8d", 0.0964, 0.3919, 0.4271], ["O", "8d", 0.2448, 0.3722, 0.082]], "relaxed_in": "BLYP", "starting_structure": "a measured one from the Crystallography Open Database", "before_relaxation": {"space_group": "Pbcn", "cell": {"a": 14.148, "b": 5.712, "c": 5.045}, "sites": [["Co", "4c", 0, 0.1818, 0.25], ["Nb", "8d", 0.1616, 0.3242, 0.7445], ["O", "8d", 0.0753, 0.1153, 0.8884], ["O", "8d", 0.0952, 0.3966, 0.4329], ["O", "8d", 0.2477, 0.3762, 0.0693]]}}, "measured": ["Measured at an unlisted temperature: a = 14.148 Å, b = 5.712 Å and c = 5.045 Å (Weitzel, Zeitschrift für Kristallographie 144, 238, 1976; COD 8103680). The relaxed volume is 5.5% larger. In the measured cell, the relaxed fractional coordinates put every atom within 0.18 Å of its measured place."], "notes_on_the_results": {"notes": ["Relaxed CoNb₂O₆: space group Pbcn, 36 atoms in the primitive cell, 11.95 Å³ per atom, 5.26 g/cm³", "Neighbours: Co has 6 O (2 at 2.08, 2 at 2.12 and 2 at 2.17 Å) [CoO₆ octahedron, angles 82 to 99°]. Nb has 6 O at 1.84 to 2.33 Å [NbO₆ octahedron, uneven bonds, angles 76 to 106°]. O1 has 1 Nb at 1.84 Å and 2 Co at 2.08 and 2.12 Å. O2 has 2 Nb at 1.93 and 2.12 Å and 1 Co at 2.17 Å. O3 has 3 Nb (1 at 1.97, 1 at 2.11 and 1 at 2.33 Å). The shortest Co–Co distance is 3.12 Å, Nb–Nb 3.31 Å and Co–Nb 3.58 Å.", "Formation energy: −2.383 eV per atom, from ferromagnetic hcp Co (space group P6_3/mmc), bcc Nb (space group Im-3m) and O₂ molecules.", "Magnetism: undecided, since the lowest states are too close to rank with confidence. One has opposed spins and no net moment, and the results here are for another, which is ferromagnetic, with a net moment of 3.00 μB per formula unit (μ₀M = 0.325 T). The moments within atomic spheres, whose radii are about 0.4 of each atom's shortest bond and so grow with it, are Co 2.47, O1 0.08, O2 0.04 μB.", "No state is clearly lower than this one, of those found from 12 collinear starts. On the structure relaxed from parallel spins, rougher runs with fewer k-points give the states these energies in meV per Co, by the share of Co–Co pairs that are opposed: none at 3.12 Å, all at 4.82 Å, all at 5.86 Å and half at 7.70 Å, −0.8; none at 3.12 Å, none at 4.82 Å, none at 5.86 Å and all at 7.70 Å, −0.2; none at 3.12 Å, none at 4.82 Å, none at 5.86 Å and half at 7.70 Å, −0.1; parallel, 0; all at 3.12 Å, all at 4.82 Å, none at 5.86 Å and none at 7.70 Å, +9.5. With the full k-points, and relaxed only where that promised a gain, the best other state lies 0.8 meV per Co lower. That is within these runs' error, and here parallel spins are shown. The gap depends on the order: in BLYP and on the same k-points, the other state, with opposed spins and no net moment, has a gap that is 0.10 eV wider. The list leaves out further states, from +1.7 up.", "Band gap (BLYP): 0.45 eV, direct, at Γ. Both edges belong to the minority spin."]}, "run_times": {"this_calculation": ["The learned potential PET-OMat, first guess at the structure, which DFT may not use (36 atoms): 11 s on 4 vCPUs (Intel Xeon).", "BLYP single point, 6 runs (36 atoms): from 14 s (32 k-points, light settings) to 51 s (32 k-points, spin-polarised, light settings) on 4 vCPUs, summing to 3.5 min.", "BLYP single point, 12 runs (spin-polarised): from 8 s (36 atoms, 32 k-points, light settings) to 1.8 min (72 atoms, 48 k-points) on 16 vCPUs, summing to 8.6 min.", "BLYP relaxation (36 atoms, 50 k-points, spin-polarised, 8 steps): 26 s on 16 vCPUs (AMD EPYC).", "BLYP single point with band energies, 2 runs (36 atoms, 96 k-points, spin-polarised): 25 s (bands at 4 k-points) and 3.4 min (bands at 91 k-points) on 16 vCPUs.", "Together these used 3.7 vCPU-hours."]}}